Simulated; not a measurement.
{"formula": "Sr3WO6", "space_group": "R-3", "property": "electronic permittivity and Born charges", "method": {"name": "HSE06 perturbation theory, with the ions held, on the structure from r²SCAN", "program": "dft", "known_error": "In our tests of HSE06 on 19 crystals without moments, the electronic permittivity was typically 2% from the measured one, and at worst 35% too low."}, "notes": ["The indices and the reflectance, at normal incidence, hold well below the gap and above the vibrations, and the polarisability is by Clausius and Mossotti's relation. A single permittivity is a mean over directions, and the single index and the reflectance follow from the mean electronic permittivity. The principal indices are listed lowest first, and the birefringence is their spread.", "Tensors have x along a and y in the plane of a and b, and a Born tensor is that of the atom at its site's listed position, with a row for each direction of the field. An element's sites are numbered in the structure's order.", "The structure's stability wasn't tested in HSE06.", "The values leave out spin–orbit coupling.", "The remaining notes are on the crystal's structure and ground state.", "In a wide-gap oxide of Ti, V, Nb, Ta, Mo or W, the gap in r²SCAN is typically 0 to 15% below the measured edge of absorption, by our tests."], "structure": {"cell": {"a": 9.828, "c": 11.479}, "sites": [["Sr", "18f", 0.0403, 0.2696, 0.2061], ["W", "3a", 0, 0, 0], ["W", "3b", 0, 0, 0.5], ["O", "18f", 0.0256, 0.1707, 0.9013], ["O", "18f", 0.0259, 0.1764, 0.4071]], "relaxed_in": "r²SCAN", "starting_structure": "a calculated one from the Alexandria database"}, "values": {"electronic_permittivity": 3.44, "refractive_index": 1.85, "principal_refractive_indices": [1.829, 1.867, 1.867], "birefringence": 0.038, "reflectance_below_the_gap": 0.09, "electronic_polarisability_Å3_per_formula_unit": 17.1, "electronic_permittivity_tensor": [[3.48, 0, 0], [0, 3.48, 0], [0, 0, 3.34]], "born_charges_e": [{"site": "Sr", "mean": 2.51, "tensor": [[2.32, -0.08, -0.14], [-0.03, 2.8, -0.06], [-0.33, 0.1, 2.42]]}, {"site": "W1", "mean": 6.92, "tensor": [[6.63, 0.04, 0], [-0.04, 6.63, 0], [0, 0, 7.5]]}, {"site": "W2", "mean": 7.02, "tensor": [[7.59, 0.19, 0], [-0.19, 7.59, 0], [0, 0, 5.9]]}, {"site": "O1", "mean": -2.42, "tensor": [[-1.94, 0.49, -0.48], [0.51, -2.99, 1.1], [-0.48, 1.15, -2.32]]}, {"site": "O2", "mean": -2.42, "tensor": [[-1.77, 0.54, -0.39], [0.55, -3.16, 1.08], [-0.33, 1.03, -2.34]]}]}, "ground_state": {"method": "r²SCAN", "program": "dft", "energy_above_hull_meV_per_atom": 22, "magnetic_order": "none"}, "notes_on_the_results": {"notes": ["The remaining notes are on the crystal's structure and ground state.", "The crystal lies 22 meV per atom above another structure of this formula, one from the Materials Project in space group P1."]}, "run_times": {"this_property": ["HSE06 single point (20 atoms, 3×3×3 k-mesh): 33 s on 16 vCPUs (Intel Xeon).", "HSE06 DFPT permittivity and Born charges with their ground state (20 atoms, 3×3×3 k-mesh, further k-points of its own for the field's response): 31 s on 32 vCPUs (AMD EPYC).", "Together these used 25 vCPU-minutes."]}}